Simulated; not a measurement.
{"formula": "Ba8Bi4H2O", "space_group": "I4/mmm", "property": "Seebeck coefficient against doping and temperature", "of": {"carriers": "electrons"}, "method": {"name": "Boltzmann equation at a constant relaxation time, on r²SCAN's bands with spin–orbit coupling and without rVV10", "program": "The DFT code and BoltzTraP2 26.3.1", "known_error": "In our tests on 18 doped crystals with gaps under 1 eV in r²SCAN, it missed 76 measured coefficients by 24 μV/K in the median, and nine in ten by under 100. Our checks add no k-points between the lines that a note describes, so a value can occasionally be off by several times what they show, above all where many bands cross near an edge, as in a supercell."}, "notes": ["The undoped values hang on the gap, and the coefficient above all on the assumption that electrons and holes have the same relaxation time. At 300 K they hold only for a perfect crystal, since a real one's defects can outnumber so few carriers.", "Each mass is that of one parabolic band with as many electrons and the same conductivity or Seebeck coefficient. Those are of the electrons alone, and count the undoped crystal's own among them.", "While one sign of carrier conducts, the coefficient depends on how the relaxation time changes with energy, and not on its length. The second set of values has scattering in proportion to the density of states, which in doped crystals missed measurements by more, nearly always falling short, and sometimes had the wrong sign.", "Doping only moves the Fermi level in the static crystal's bands, which is crude at 10²¹ per cm³. Phonon drag and polarons are left out, and whether the crystal can be so doped or so heated isn't calculated.", "The remaining notes are on the crystal's structure and ground state.", "The ground state's two gaps alone don't show whether spin–orbit coupling has inverted the bands.", "Without spin–orbit coupling, the gap in r²SCAN+rVV10 of a compound of Pb, Bi or Po can be far wider than the real one, as it is in PbTe and Bi₂Te₃.", "With spin–orbit coupling a gap in r²SCAN+rVV10 is usually too narrow, unless the bands are inverted, so it needn't be nearer the real one than the gap without."], "caution": "Some of these results are doubtful; see the notes after them.", "values": {"net_doping_per_cm3": [1e+18, 1e+19, 1e+20, 1e+21], "seebeck_coefficient_microvolt_per_K": {"300 K": [-343, -169, -88, -43], "600 K": [-238, -300, -159, -76], "900 K": [17, -220, -221, -105]}, "seebeck_coefficient_with_scattering_by_density_of_states_microvolt_per_K": {"300 K": [-270, -91, 1, -4], "600 K": [-152, -184, -38, 5], "900 K": [87, -81, -85, -1]}, "seebeck_coefficient_by_axis_microvolt_per_K": {"a": {"300 K": [-345, -171, -88, -42], "600 K": [-237, -300, -158, -75], "900 K": [18, -218, -219, -103]}, "c": {"300 K": [-276, -84, -100, -46], "600 K": [-307, -272, -235, -114], "900 K": [null, -329, -311, null]}}, "conductivity_over_relaxation_time_1e18_per_ohm_m_s": {"300 K": [0.11, 0.97, 5.1, 27], "600 K": [0.11, 0.62, 4.6, 27], "900 K": [0.52, 0.65, 3.9, 25]}, "conductivity_over_relaxation_time_by_axis_1e18_per_ohm_m_s": {"a": {"300 K": [0.16, 1.4, 7.6, 40], "600 K": [0.16, 0.91, 6.8, 39], "900 K": [0.76, 0.95, 5.7, 36]}, "c": {"300 K": [0.011, 0.067, 0.086, 2.4], "600 K": [0.0053, 0.031, 0.18, 2.6], "900 K": [0.022, 0.033, 0.23, null]}}, "undoped_seebeck_coefficient_microvolt_per_K": {"300 K": -5, "600 K": 53, "900 K": 51}, "undoped_seebeck_coefficient_with_scattering_by_density_of_states_microvolt_per_K": {"300 K": -68, "600 K": 80, "900 K": 108}, "undoped_seebeck_coefficient_by_axis_microvolt_per_K": {"a": {"300 K": 1, "600 K": 55, "900 K": 53}, "c": {"300 K": -243, "600 K": -110, "900 K": null}}, "undoped_conductivity_over_relaxation_time_1e18_per_ohm_m_s": {"300 K": 0.0011, "600 K": 0.092, "900 K": 0.53}, "undoped_conductivity_over_relaxation_time_by_axis_1e18_per_ohm_m_s": {"a": {"300 K": 0.0016, "600 K": 0.14, "900 K": 0.78}, "c": {"300 K": 7.9e-05, "600 K": 0.0036, "900 K": 0.021}}, "undoped_carriers_of_each_sign_per_cm3": {"300 K": 4700000000000000.0, "600 K": 5.9e+17, "900 K": 4.5e+18}, "fermi_level_above_the_conduction_band_bottom_eV": {"300 K": [-0.04, 0.04, 0.14, 0.36], "600 K": [-0.15, -0.04, 0.11, 0.35], "900 K": [-0.19, -0.13, 0.05, 0.32]}, "conductivity_mass_in_electron_masses": {"300 K": [0.25, 0.29, 0.55, 1.0], "600 K": [0.43, 0.46, 0.61, 1.1], "900 K": [0.63, 0.64, 0.73, 1.1]}, "seebeck_mass_in_electron_masses": {"300 K": [0.31, 0.34, 0.66, 1.4], "600 K": [0.5, 0.53, 0.71, 1.3], "900 K": [0.72, 0.73, 0.85, 1.3]}, "highest_power_factor_over_relaxation_time_1e10_W_per_m_K2_s": {"300 K": 4.9, "600 K": 15, "900 K": 27}, "doping_at_that_power_factor_per_cm3": {"300 K": 1e+21, "600 K": 1e+21, "900 K": 8e+20}, "seebeck_coefficient_at_that_power_factor_microvolt_per_K": {"300 K": -43, "600 K": -76, "900 K": -113}, "with_a_coefficient_of_at_least_100_microvolt_per_K": {"highest_power_factor_over_relaxation_time_1e10_W_per_m_K2_s": {"300 K": 3.4, "600 K": 14}, "doping_at_that_power_factor_per_cm3": {"300 K": 6e+19, "600 K": 4e+20}, "seebeck_coefficient_at_that_power_factor_microvolt_per_K": {"300 K": -100, "600 K": -100}}, "gap_of_these_bands_eV": 0.36}, "structure": {"cell": {"a": 5.225, "c": 38.235}, "sites": [["Ba", "4c", 0, 0.5, 0], ["Ba", "4d", 0, 0.5, 0.25], ["Ba", "4e", 0, 0, 0.084], ["Ba", "4e", 0, 0, 0.3403], ["Bi", "4e", 0, 0, 0.1795], ["Bi", "4e", 0, 0, 0.4328], ["O", "2a", 0, 0, 0], ["H", "4e", 0, 0, 0.271]], "relaxed_in": "r²SCAN+rVV10", "starting_structure": "a calculated one from the Materials Project"}, "ground_state": {"method": "r²SCAN+rVV10", "program": "dft", "energy_above_hull_meV_per_atom": 6, "magnetic_order": "none"}, "notes_on_the_results": {"notes": ["The undoped crystal's own electrons and holes change the coefficient by 10 μV/K or more up to 10¹⁸ per cm³ at 600 K and up to 10¹⁹ at 900 K, and the second set's often at heavier doping and lower temperature too. Those values, of which some even have their sign reversed, hang on the gap, and on giving electrons and holes the same relaxation time. r²SCAN usually makes a gap too narrow.", "The bands have a gap of 0.36 eV, against a gap of 0.86 eV without spin–orbit coupling.", "The sums count the calculated bands' states within 1.2 eV of the band edges, with BoltzTraP2's limit on the Fermi function's argument (fd._FD_XMAX) set to 60. For the second set, our script finds the mean squared velocity at each energy in bins of 0.005 meV, on up to eight randomly shifted k-meshes.", "BoltzTraP2 interpolated the bands from 278 k-points that symmetry leaves distinct, and misses further points near the edges by about 2 meV. The crystal's lattice planes lie up to 19.1 Å apart, so each k-point near a band edge was put on a line of 16 across the zone, at right angles to those planes. As a check, the sums were repeated with lines of half as many, and with a Fourier series that is smoother from one line to the next, each time with other random shifts. That changes the given tables of Seebeck coefficients and conductivities by 5% or less, with a coefficient's size taken as at least 86 μV/K and at most 500. Any that it changes by over 5%, or doesn't give, is null, as is an axis's coefficient wherever its conductivity is. So is any mass or power factor that rests on one, or itself changes by over 10%, or whose best doping isn't settled.", "The values without an axis are for grains of all orientations side by side. It can conduct under 5% as well along c as it does at best, so the coefficient there is of little use, and a few carriers of the other sign can set it.", "The highest power factor is sought among the dopings of 10¹⁷ to 10²¹ per cm³ that give the coefficient the carriers' own sign, and leave the Fermi level within 0.5 eV of the gap. At 300 and 600 K it is still rising at one of those limits. At 300 and 600 K its coefficient is under 100 μV/K in size, so the carriers' own conduction of heat would leave a poor thermoelectric."]}, "run_times": {"this_property": ["r²SCAN single point, 2 runs (15 atoms): 10 s (25 k-points) and 22 s (81 k-points) on 4 vCPUs (AMD EPYC).", "r²SCAN single point with band energies (15 atoms, 49 k-points, bands at 33 k-points): 9 s on 16 vCPUs (AMD EPYC).", "r²SCAN single point with band energies, 3 runs (15 atoms, 49 k-points): from 15 s (bands at 4 k-points) to 17 s (bands at 6 k-points) on 4 vCPUs (AMD EPYC), summing to 48 s.", "r²SCAN+SOC single point with band energies, 4 runs (15 atoms, 49 k-points): from 15 s (bands at 7 k-points) to 34 s (bands at 49 k-points) on 16 vCPUs (AMD EPYC), summing to 90 s.", "r²SCAN+SOC single point with band energies (15 atoms, 49 k-points, bands at 226 k-points): 3.7 min on 16 vCPUs (Intel Xeon).", "BoltzTraP2, band interpolation and Boltzmann transport, 3 runs (15 atoms, 16 bands): from 12 s (155 irreducible k-points) to 21 s (278 irreducible k-points) on 4 vCPUs (AMD EPYC), summing to 51 s.", "Together these used 94 vCPU-minutes."]}}